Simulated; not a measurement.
{"formula": "Rb2NaInBr6", "space_group": "I4/m", "property": "effective masses", "method": {"name": "r²SCAN+rVV10 without spin–orbit coupling or phonons, as the bare bands' conductivity masses, averaged over each edge's carriers at 300 K", "program": "The DFT code and BoltzTraP2 26.3.1", "known_error": "In our tests against HSE06 with spin–orbit coupling, r²SCAN's mean masses were 8% off for the electrons of 12 semiconductors and 13% off for the holes of nine, which were mostly too light."}, "notes": ["A carrier's mass is the harmonic mean over directions.", "The distance to the next band is the least at one k-point, among the states within 0.1 eV of the edge.", "Spin–orbit coupling on its heavy atoms can change the masses markedly.", "Spin–orbit coupling splits a degenerate valence top, and can make the holes' density-of-states mass lighter.", "The remaining notes are on the crystal's structure and ground state.", "The gap of a halide in r²SCAN+rVV10 is typically 25 to 35% too narrow, by our tests."], "structure": {"cell": {"a": 7.581, "c": 11.276}, "sites": [["Rb", "4d", 0, 0.5, 0.25], ["Na", "2a", 0, 0, 0], ["In", "2b", 0, 0, 0.5], ["Br", "4e", 0, 0, 0.2604], ["Br", "8h", 0.1994, 0.3174, 0]], "relaxed_in": "r²SCAN+rVV10", "starting_structure": "a calculated one from the Open Quantum Materials Database"}, "values": {"electron_mass_mₑ": 0.49, "electron_masses_by_direction_mₑ": {"in the ab plane": 0.53, "along c": 0.43}, "electron_density_of_states_mass_mₑ": 0.47, "effective_density_of_conduction_states_at_300_K_per_cm3": 8.2e+18, "conduction_bottom_at": "Γ", "distance_to_the_next_conduction_band_eV": 2.63, "hole_mass_mₑ": 2.5, "hole_masses_by_direction_mₑ": {"in the ab plane": 3.9, "along c": 1.4}, "hole_density_of_states_mass_mₑ": 7.8, "effective_density_of_valence_states_at_300_K_per_cm3": 5.5e+20, "valence_top_at": "Γ", "distance_to_the_next_valence_band_eV": 0.0}, "ground_state": {"method": "r²SCAN+rVV10", "program": "dft", "energy_above_hull_meV_per_atom": 6, "magnetic_order": "none"}, "notes_on_the_results": {"notes": ["Two bands meet at the valence top, to within 5 meV."]}, "run_times": {"this_property": ["r²SCAN+rVV10 single point with band energies, 2 runs (10 atoms, 3×3×3 k-mesh): 7 s (bands at 1 k-point) and 15 s (bands at 34 k-points) on 4 vCPUs (Intel Xeon).", "r²SCAN+rVV10 single point with band energies, 4 runs (10 atoms, 3×3×3 k-mesh): from 12 s (bands at 223 k-points) to 30 s (bands at 320 k-points) on 16 vCPUs (Intel Xeon), summing to 81 s.", "BoltzTraP2, band interpolation and Boltzmann transport (10 atoms, 8 bands, 503 irreducible k-points): 6 s on 4 vCPUs (AMD EPYC).", "Together these used 23 vCPU-minutes."]}}